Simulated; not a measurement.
{"formula": "AgPd(SO4)2", "space_group": "P-1", "property": "effective masses", "method": {"name": "r²SCAN without spin–orbit coupling or phonons, as the bare bands' conductivity masses, averaged over each edge's carriers at 300 K", "program": "The DFT code and BoltzTraP2 26.3.1"}, "notes": ["A carrier's mass is the harmonic mean over directions.", "The distance to the next band is the least at one k-point, among the states within 0.1 eV of the edge.", "The moments are held in their order, which a real crystal may have lost at 300 K. Another order, even of nearly the same energy, can halve or double a heavy mass.", "The remaining notes are on the crystal's structure and ground state.", "r²SCAN can choose the wrong magnetic order, or give one to a crystal that really has none."], "caution": "Some of these results are doubtful; see the notes after them.", "values": {"electron_mass_mₑ": 11, "electron_masses_by_direction_mₑ": {"at 5° from [110]": 6.3, "at 19° from [10−1]": 14, "at 30° from [1−11]": 31}, "electron_density_of_states_mass_mₑ": 13, "effective_density_of_conduction_states_at_300_K_per_cm3": 1.2e+21, "distance_to_the_next_conduction_band_of_its_spin_eV": 0.12, "hole_mass_mₑ": 2.6, "hole_masses_by_direction_mₑ": {"at 26° from [01−1]": 1.6, "at 5° from [111]": 3.1, "at 24° from the normal to the bc plane": 5.0}, "hole_density_of_states_mass_mₑ": 2.5, "effective_density_of_valence_states_at_300_K_per_cm3": 9.9e+19, "distance_to_the_next_valence_band_of_its_spin_eV": 0.35}, "structure": {"cell": {"a": 4.663, "b": 4.756, "c": 7.794, "alpha": 75.55, "beta": 73, "gamma": 60.92}, "sites": [["Ag", "1a", 0, 0, 0], ["Pd", "1h", 0.5, 0.5, 0.5], ["S", "2i", 0.2344, 0.2517, 0.259], ["O", "2i", 0.0894, 0.4709, 0.6693], ["O", "2i", 0.2119, 0.9429, 0.318], ["O", "2i", 0.3078, 0.3185, 0.0626], ["O", "2i", 0.4873, 0.766, 0.671]], "relaxed_in": "r²SCAN", "starting_structure": "a calculated one from the Alexandria database"}, "ground_state": {"method": "r²SCAN", "program": "dft", "energy_above_hull_meV_per_atom": 18, "magnetic_order": "antiferromagnetic"}, "notes_on_the_results": {"notes": ["The gap of these bands, 0.90 eV, is well under HSE06's, 2.21, so their edges may be other states than the real ones, or have other shapes.", "The magnetic cell is twice as large as the crystal's primitive cell. That folds the bands, so the next band can be the same one, brought from another wavevector.", "The remaining notes are on the crystal's structure and ground state.", "The crystal's relaxation began in space group R-3 with 12 atoms in the primitive cell, and didn't keep that symmetry.", "Without a U, the gap in r²SCAN of a compound with moments on an open d shell can be several times too narrow."], "on_the_method": {"known_error": "We have no test on magnets or on bands as narrow as its electrons', whose masses depend strongly on the functional, and whose real carriers often hop as small polarons."}}, "run_times": {"this_property": ["r²SCAN single point with band energies, 6 runs (24 atoms, 144 k-points, spin-polarised): from 21 s (bands at 1 k-point) to 56 s (bands at 320 k-points) on 16 vCPUs (AMD EPYC), summing to 4.0 min.", "BoltzTraP2, band interpolation and Boltzmann transport (24 atoms, 12 bands, 390 irreducible k-points): 9 s on 4 vCPUs (AMD EPYC).", "Together these used 65 vCPU-minutes."]}}